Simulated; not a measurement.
{"material": "amorphous Zr₁O₁.₇₁N₀.₁₉ on 3C-SiC", "family": "amorphous insulators on silicon, germanium and other cubic channels", "design": {"channel": "3C-SiC", "host": "Zr", "guest": null, "share": 0.2, "nitrogen": 0.1}, "what": "one periodic stack of amorphous Zr₁O₁.₇₁N₀.₁₉ and 3C-SiC(001), with two interfaces", "formula": "Zr28C60N8O64Si70", "method": "A stack is periodic, with two abrupt interfaces on 3C-SiC(001), and has no native oxide, interlayer, hydrogen or fixed charge. Both of the channel's faces end in Si. The insulator has just enough extra anions to take the electrons of the faces' cut bonds. The insulator was melted and quenched between the faces by the learned potential PET-MAD, with every mass set to 25 u, under restraints that keep the channel whole, its back bonds free of anions, the anions apart and the film unpolarised. Then r²SCAN relaxed it for up to about eight steps at one k-point, with the channel's inner planes held, and lined up the two sides by the potentials at their atoms. The insulator's edges are medians over 6 cells of the glass alone, which PET-MAD quenched and r²SCAN relaxed. They are from PBE0 with 1/ε∞ of exact exchange, in one snapshot of PET-MAD's zero-point and 300 K vibrations. The channel's edges are HSE06's at r²SCAN's lattice, with the valence edge raised as spin–orbit coupling raises r²SCAN's. The code is our DFT code, but for the channel's lattice and spin–orbit shift and the glass's ε∞, which are VASP's.", "check_against_measurements": {"summary": "This method failed its check, against internal photoemission from one group on 12 channels and photoemission from seven groups on silicon. Between channels, a change in the insulator's conduction edge over the channel's valence edge was 0.68 eV off (root mean square), where 0.5 was allowed and predicting no change gives 0.70. A change of insulator was 0.69 eV off for electrons, against 0.64, and 0.87 for holes, against 0.92. Without silica, both were about twice as far off as predicting no change. Against internal photoemission, the conduction edges of insulators other than silica lay 0.5 eV too low on silicon, on average, and 0.5 eV too high on germanium. Barriers for holes were 0.7 eV too high on average, and Al₂O₃'s and HfO₂'s on silicon 0.9 to 2.3 eV too high. Nine of the alloy channels weren't compared, SiGe among them. The channel's gap, which the barrier for electrons subtracts, is unchecked, as are the density, the permittivity and the bonds.", "properties": {}}, "caveats": ["The potential feels no long-range field, and it sets where the ions near the interface end up, and so the interface's dipole. Melting eight pairs again in r²SCAN moved their mean barriers by up to 0.7 eV, and the standard errors leave that out.", "A stack has a gap if r²SCAN gives it over 0.3 eV at its one k-point. The others are averaged in, and the mean is unsound if they are the majority.", "By our own rule, a cell is partly crystallised if its cations' strongest Bragg peak is over half a perfect crystal's. Glassy ones have 0.15 to 0.4 of it, and some lie between.", "The hybrid's gaps of these glasses can miss those of real films by about 2 eV either way. Silica's is 9.9 eV against a measured 8.9 (Afanas'ev and Stesmans, 2000)."], "this_stack": {"electron_barrier_ev": 1.94, "hole_barrier_ev": 0.574, "r2scan_gap_at_one_k_point_ev": 2.354}, "mean_of_all_stacks": {"electron_barrier_ev": 1.655, "hole_barrier_ev": 0.86, "percent_with_a_gap": 100.0}, "partly_crystallised": false, "strongest_bragg_peak_of_the_cations": 0.463, "mean_atom_of_the_channel_faces": {"bonds_to_insulator_anions": 2.0, "bonds_to_insulator_cations": 0.0, "bonds_along_the_face": 0.0, "share_with_under_four_bonds": 0.0}, "largest_force_left_ev_angstrom": 0.058, "quench_ps": 14.1, "structure_from_learned_potential": {"lattice_angstrom": [[8.708, 4.354, 0.0], [-4.354, 8.708, 0.0], [0.0, 0.0, 29.194]], "sites_fractional": [["Si", 0.988, 0.9965, 0.4435], ["Si", 0.2701, 0.0927, 0.4528], ["Si", 0.2046, 0.4004, 0.4447], ["Si", 0.4982, 0.4998, 0.4448], ["Si", 0.4282, 0.7961, 0.4544], ["Si", 0.7079, 0.9051, 0.4451], ["Si", 0.6279, 0.2213, 0.4515], ["Si", 0.9208, 0.3065, 0.4421], ["Si", 0.7831, 0.5947, 0.4428], ["Si", 0.0632, 0.6953, 0.4514], ["C", 0.2495, 0.2449, 0.4108], ["C", 0.3474, 0.9456, 0.4172], ["C", 0.4524, 0.6525, 0.4105], ["C", 0.5543, 0.3495, 0.4103], ["C", 0.6514, 0.0608, 0.4131], ["C", 0.7462, 0.7513, 0.4083], ["C", 0.85, 0.4498, 0.4074], ["C", 0.9512, 0.1506, 0.4076], ["C", 0.0423, 0.8443, 0.4102], ["C", 0.1476, 0.5557, 0.4125], ["Si", 0.1023, 0.1991, 0.3715], ["Si", 0.1997, 0.8957, 0.3752], ["Si", 0.299, 0.6041, 0.374], ["Si", 0.4011, 0.2964, 0.3735], ["Si", 0.4968, 0.003, 0.376], ["Si", 0.5977, 0.7008, 0.3717], ["Si", 0.7003, 0.399, 0.3712], ["Si", 0.7989, 0.1027, 0.3721], ["Si", 0.8974, 0.7982, 0.3715], ["Si", 0.0016, 0.5024, 0.372], ["C", 0.15, 0.05, 0.3356], ["C", 0.45, 0.15, 0.3356], ["C", 0.35, 0.45, 0.3356], ["C", 0.65, 0.55, 0.3356], ["C", 0.55, 0.85, 0.3356], ["C", 0.85, 0.95, 0.3356], ["C", 0.75, 0.25, 0.3356], ["C", 0.05, 0.35, 0.3356], ["C", 0.95, 0.65, 0.3356], ["C", 0.25, 0.75, 0.3356], ["Si", 0.0, 0.0, 0.2983], ["Si", 0.3, 0.1, 0.2983], ["Si", 0.2, 0.4, 0.2983], ["Si", 0.5, 0.5, 0.2983], ["Si", 0.4, 0.8, 0.2983], ["Si", 0.7, 0.9, 0.2983], ["Si", 0.6, 0.2, 0.2983], ["Si", 0.9, 0.3, 0.2983], ["Si", 0.8, 0.6, 0.2983], ["Si", 0.1, 0.7, 0.2983], ["C", 0.25, 0.25, 0.261], ["C", 0.35, 0.95, 0.261], ["C", 0.45, 0.65, 0.261], ["C", 0.55, 0.35, 0.261], ["C", 0.65, 0.05, 0.261], ["C", 0.75, 0.75, 0.261], ["C", 0.85, 0.45, 0.261], ["C", 0.95, 0.15, 0.261], ["C", 0.05, 0.85, 0.261], ["C", 0.15, 0.55, 0.261], ["Si", 0.1, 0.2, 0.2237], ["Si", 0.2, 0.9, 0.2237], ["Si", 0.3, 0.6, 0.2237], ["Si", 0.4, 0.3, 0.2237], ["Si", 0.5, 1.0, 0.2237], ["Si", 0.6, 0.7, 0.2237], ["Si", 0.7, 0.4, 0.2237], ["Si", 0.8, 0.1, 0.2237], ["Si", 0.9, 0.8, 0.2237], ["Si", 1.0, 0.5, 0.2237], ["C", 0.15, 0.05, 0.1864], ["C", 0.45, 0.15, 0.1864], ["C", 0.35, 0.45, 0.1864], ["C", 0.65, 0.55, 0.1864], ["C", 0.55, 0.85, 0.1864], ["C", 0.85, 0.95, 0.1864], ["C", 0.75, 0.25, 0.1864], ["C", 0.05, 0.35, 0.1864], ["C", 0.95, 0.65, 0.1864], ["C", 0.25, 0.75, 0.1864], ["Si", 0.0, 0.0, 0.1491], ["Si", 0.3, 0.1, 0.1491], ["Si", 0.2, 0.4, 0.1491], ["Si", 0.5, 0.5, 0.1491], ["Si", 0.4, 0.8, 0.1491], ["Si", 0.7, 0.9, 0.1491], ["Si", 0.6, 0.2, 0.1491], ["Si", 0.9, 0.3, 0.1491], ["Si", 0.8, 0.6, 0.1491], ["Si", 0.1, 0.7, 0.1491], ["C", 0.25, 0.25, 0.1119], ["C", 0.35, 0.95, 0.1119], ["C", 0.45, 0.65, 0.1119], ["C", 0.55, 0.35, 0.1119], ["C", 0.65, 0.05, 0.1119], ["C", 0.75, 0.75, 0.1119], ["C", 0.85, 0.45, 0.1119], ["C", 0.95, 0.15, 0.1119], ["C", 0.05, 0.85, 0.1119], ["C", 0.15, 0.55, 0.1119], ["Si", 0.1054, 0.1997, 0.0731], ["Si", 0.2009, 0.9024, 0.0751], ["Si", 0.2991, 0.5991, 0.0762], ["Si", 0.3961, 0.299, 0.0739], ["Si", 0.5004, 0.0004, 0.0748], ["Si", 0.604, 0.6999, 0.0745], ["Si", 0.7015, 0.3979, 0.0757], ["Si", 0.7994, 0.0998, 0.0743], ["Si", 0.8936, 0.8017, 0.0732], ["Si", 0.999, 0.4991, 0.0743], ["C", 0.1567, 0.0493, 0.0347], ["C", 0.4479, 0.149, 0.0362], ["C", 0.3468, 0.4532, 0.0368], ["C", 0.6507, 0.5447, 0.0374], ["C", 0.5546, 0.8497, 0.0366], ["C", 0.8445, 0.9527, 0.0342], ["C", 0.7526, 0.2522, 0.037], ["C", 0.0564, 0.3512, 0.036], ["C", 0.9388, 0.649, 0.0359], ["C", 0.2483, 0.7477, 0.0404], ["Si", 0.0021, 0.0015, 0.9993], ["Si", 0.3149, 0.0718, 0.9943], ["Si", 0.1934, 0.4313, 0.9973], ["Si", 0.4987, 0.4984, 0.0025], ["Si", 0.4016, 0.7857, 0.0054], ["Si", 0.6876, 0.9248, 0.995], ["Si", 0.5957, 0.2145, 0.0025], ["Si", 0.9122, 0.2832, 0.0003], ["Si", 0.7996, 0.5678, 0.9982], ["Si", 0.0924, 0.7133, 0.0045], ["O", 0.354, 0.4432, 0.4706], ["O", 0.7251, 0.6908, 0.7389], ["N", 0.5267, 0.2468, 0.6882], ["Zr", 0.845, 0.1032, 0.7781], ["Zr", 0.4841, 0.5487, 0.6196], ["Zr", 0.5716, 0.7707, 0.6932], ["O", 0.5237, 0.8635, 0.754], ["O", 0.7739, 0.2042, 0.8911], ["O", 0.6393, 0.0806, 0.9714], ["O", 0.9141, 0.782, 0.666], ["O", 0.5691, 0.4443, 0.7822], ["N", 0.1116, 0.9676, 0.6205], ["O", 0.2649, 0.0433, 0.6943], ["O", 0.8748, 0.9603, 0.8843], ["O", 0.2906, 0.3879, 0.8328], ["O", 0.7992, 0.2872, 0.7512], ["Zr", 0.0548, 0.4034, 0.5877], ["Zr", 0.6885, 0.7902, 0.8004], ["O", 0.873, 0.4272, 0.9718], ["O", 0.0248, 0.6591, 0.8919], ["O", 0.8544, 0.9569, 0.7334], ["Zr", 0.576, 0.6931, 0.9022], ["O", 0.0383, 0.1698, 0.7351], ["Zr", 0.2504, 0.5515, 0.712], ["O", 0.9793, 0.3635, 0.8763], ["Zr", 0.737, 0.3227, 0.5487], ["O", 0.6524, 0.6774, 0.6273], ["O", 0.2253, 0.8496, 0.8276], ["Zr", 0.2367, 0.6481, 0.5482], ["N", 0.2616, 0.3551, 0.7377], ["Zr", 0.5901, 0.132, 0.633], ["O", 0.5744, 0.8612, 0.4744], ["O", 0.3393, 0.1401, 0.4994], ["O", 0.3155, 0.0686, 0.7945], ["Zr", 0.6356, 0.3973, 0.7189], ["Zr", 0.8602, 0.6917, 0.6064], ["O", 0.9158, 0.6352, 0.4728], ["O", 0.2057, 0.191, 0.8687], ["Zr", 0.3149, 0.9319, 0.6336], ["O", 0.645, 0.5419, 0.4727], ["O", 0.1121, 0.8484, 0.7326], ["Zr", 0.8834, 0.5234, 0.8974], ["O", 0.5673, 0.2524, 0.5027], ["O", 0.8704, 0.0913, 0.6512], ["Zr", 0.1917, 0.228, 0.7957], ["Zr", 0.3601, 0.3127, 0.898], ["O", 0.5202, 0.7135, 0.8314], ["O", 0.8565, 0.8582, 0.5712], ["Zr", 0.984, 0.1532, 0.8926], ["O", 0.5174, 0.561, 0.6915], ["O", 0.4691, 0.5098, 0.8877], ["O", 0.7885, 0.2652, 0.4745], ["O", 0.9091, 0.7797, 0.8019], ["Zr", 0.9627, 0.3556, 0.704], ["O", 0.124, 0.7422, 0.4994], ["O", 0.3139, 0.4578, 0.6508], ["O", 0.4886, 0.8863, 0.8917], ["O", 0.6908, 0.856, 0.9449], ["O", 0.8485, 0.484, 0.5736], ["O", 0.3287, 0.137, 0.9443], ["O", 0.7951, 0.4264, 0.6743], ["N", 0.5579, 0.3814, 0.5842], ["Zr", 0.0277, 0.8349, 0.8592], ["Zr", 0.032, 0.0007, 0.6875], ["O", 0.4565, 0.6467, 0.9739], ["O", 0.3768, 0.719, 0.4994], ["O", 0.0588, 0.3542, 0.4715], ["Zr", 0.9383, 0.7254, 0.7326], ["O", 0.0447, 0.8505, 0.9763], ["O", 0.0071, 0.1161, 0.8196], ["O", 0.3519, 0.7789, 0.689], ["Zr", 0.9286, 0.0452, 0.5885], ["Zr", 0.3146, 0.2524, 0.6782], ["O", 0.8488, 0.9537, 0.4727], ["O", 0.1389, 0.5793, 0.9762], ["O", 0.737, 0.6083, 0.9483], ["O", 0.0851, 0.3077, 0.6485], ["O", 0.119, 0.0428, 0.4736], ["O", 0.315, 0.6532, 0.7691], ["O", 0.6963, 0.995, 0.8179], ["O", 0.362, 0.7234, 0.5975], ["O", 0.4856, 0.1562, 0.8757], ["Zr", 0.6682, 0.037, 0.8909], ["O", 0.1308, 0.9701, 0.9001], ["N", 0.2454, 0.4319, 0.5561], ["Zr", 0.393, 0.2729, 0.5504], ["O", 0.5478, 0.9395, 0.6518], ["O", 0.237, 0.3701, 0.9492], ["Zr", 0.4246, 0.5338, 0.8143], ["O", 0.0649, 0.6195, 0.592], ["O", 0.7455, 0.6528, 0.8621], ["Zr", 0.3177, 0.0015, 0.8721], ["O", 0.3517, 0.9137, 0.9754], ["N", 0.9628, 0.1458, 0.9678], ["O", 0.9563, 0.2387, 0.5582], ["O", 0.543, 0.3557, 0.9731], ["N", 0.3881, 0.1356, 0.6077], ["Zr", 0.3076, 0.8745, 0.7595], ["N", 0.0394, 0.5446, 0.7215], ["O", 0.7191, 0.137, 0.5772]]}, "structure_after_r2scan": {"lattice_angstrom": [[8.708, 4.354, 0.0], [-4.354, 8.708, 0.0], [0.0, 0.0, 29.194]], "sites_fractional": [["Si", 0.9893, 0.9962, 0.4435], ["Si", 0.2719, 0.0917, 0.4526], ["Si", 0.2049, 0.4001, 0.4444], ["Si", 0.4993, 0.5003, 0.4447], ["Si", 0.4291, 0.7954, 0.4546], ["Si", 0.7086, 0.9049, 0.445], ["Si", 0.6279, 0.2203, 0.4515], ["Si", 0.9211, 0.3063, 0.4419], ["Si", 0.7846, 0.5951, 0.4427], ["Si", 0.0653, 0.6946, 0.4513], ["C", 0.2502, 0.2445, 0.4108], ["C", 0.3481, 0.9449, 0.4171], ["C", 0.4528, 0.6526, 0.4104], ["C", 0.5546, 0.349, 0.4104], ["C", 0.6522, 0.0607, 0.413], ["C", 0.7467, 0.7514, 0.4082], ["C", 0.8503, 0.4497, 0.4073], ["C", 0.9518, 0.1504, 0.4076], ["C", 0.0431, 0.8441, 0.4102], ["C", 0.1481, 0.5553, 0.4122], ["Si", 0.1028, 0.1989, 0.3718], ["Si", 0.2001, 0.8959, 0.3754], ["Si", 0.2995, 0.604, 0.3742], ["Si", 0.4014, 0.2964, 0.3738], ["Si", 0.4974, 0.0024, 0.3762], ["Si", 0.598, 0.701, 0.3719], ["Si", 0.7006, 0.3989, 0.3715], ["Si", 0.7994, 0.103, 0.3723], ["Si", 0.898, 0.7981, 0.3718], ["Si", 0.0017, 0.5025, 0.3722], ["C", 0.15, 0.05, 0.3356], ["C", 0.45, 0.15, 0.3356], ["C", 0.35, 0.45, 0.3356], ["C", 0.65, 0.55, 0.3356], ["C", 0.55, 0.85, 0.3356], ["C", 0.85, 0.95, 0.3356], ["C", 0.75, 0.25, 0.3356], ["C", 0.05, 0.35, 0.3356], ["C", 0.95, 0.65, 0.3356], ["C", 0.25, 0.75, 0.3356], ["Si", 0.0, 0.0, 0.2983], ["Si", 0.3, 0.1, 0.2983], ["Si", 0.2, 0.4, 0.2983], ["Si", 0.5, 0.5, 0.2983], ["Si", 0.4, 0.8, 0.2983], ["Si", 0.7, 0.9, 0.2983], ["Si", 0.6, 0.2, 0.2983], ["Si", 0.9, 0.3, 0.2983], ["Si", 0.8, 0.6, 0.2983], ["Si", 0.1, 0.7, 0.2983], ["C", 0.25, 0.25, 0.261], ["C", 0.35, 0.95, 0.261], ["C", 0.45, 0.65, 0.261], ["C", 0.55, 0.35, 0.261], ["C", 0.65, 0.05, 0.261], ["C", 0.75, 0.75, 0.261], ["C", 0.85, 0.45, 0.261], ["C", 0.95, 0.15, 0.261], ["C", 0.05, 0.85, 0.261], ["C", 0.15, 0.55, 0.261], ["Si", 0.1, 0.2, 0.2237], ["Si", 0.2, 0.9, 0.2237], ["Si", 0.3, 0.6, 0.2237], ["Si", 0.4, 0.3, 0.2237], ["Si", 0.5, 1.0, 0.2237], ["Si", 0.6, 0.7, 0.2237], ["Si", 0.7, 0.4, 0.2237], ["Si", 0.8, 0.1, 0.2237], ["Si", 0.9, 0.8, 0.2237], ["Si", 1.0, 0.5, 0.2237], ["C", 0.15, 0.05, 0.1864], ["C", 0.45, 0.15, 0.1864], ["C", 0.35, 0.45, 0.1864], ["C", 0.65, 0.55, 0.1864], ["C", 0.55, 0.85, 0.1864], ["C", 0.85, 0.95, 0.1864], ["C", 0.75, 0.25, 0.1864], ["C", 0.05, 0.35, 0.1864], ["C", 0.95, 0.65, 0.1864], ["C", 0.25, 0.75, 0.1864], ["Si", 0.0, 0.0, 0.1491], ["Si", 0.3, 0.1, 0.1491], ["Si", 0.2, 0.4, 0.1491], ["Si", 0.5, 0.5, 0.1491], ["Si", 0.4, 0.8, 0.1491], ["Si", 0.7, 0.9, 0.1491], ["Si", 0.6, 0.2, 0.1491], ["Si", 0.9, 0.3, 0.1491], ["Si", 0.8, 0.6, 0.1491], ["Si", 0.1, 0.7, 0.1491], ["C", 0.25, 0.25, 0.1119], ["C", 0.35, 0.95, 0.1119], ["C", 0.45, 0.65, 0.1119], ["C", 0.55, 0.35, 0.1119], ["C", 0.65, 0.05, 0.1119], ["C", 0.75, 0.75, 0.1119], ["C", 0.85, 0.45, 0.1119], ["C", 0.95, 0.15, 0.1119], ["C", 0.05, 0.85, 0.1119], ["C", 0.15, 0.55, 0.1119], ["Si", 0.1055, 0.1995, 0.073], ["Si", 0.2014, 0.9021, 0.0748], ["Si", 0.299, 0.5989, 0.0761], ["Si", 0.3964, 0.2989, 0.0739], ["Si", 0.5005, 0.0002, 0.0747], ["Si", 0.6041, 0.7, 0.0744], ["Si", 0.7016, 0.3981, 0.0756], ["Si", 0.7992, 0.0998, 0.0742], ["Si", 0.894, 0.8015, 0.0732], ["Si", 0.9993, 0.4989, 0.0741], ["C", 0.1575, 0.0494, 0.0349], ["C", 0.4484, 0.149, 0.0365], ["C", 0.3473, 0.453, 0.0371], ["C", 0.6512, 0.5451, 0.0375], ["C", 0.5548, 0.8498, 0.0367], ["C", 0.8448, 0.9525, 0.0346], ["C", 0.7527, 0.2523, 0.0373], ["C", 0.0567, 0.3508, 0.0363], ["C", 0.9394, 0.6489, 0.0361], ["C", 0.2486, 0.7472, 0.0404], ["Si", 0.0027, 0.0013, 0.9997], ["Si", 0.3158, 0.0726, 0.9946], ["Si", 0.1944, 0.4295, 0.9976], ["Si", 0.499, 0.4984, 0.0027], ["Si", 0.4018, 0.786, 0.0055], ["Si", 0.689, 0.9245, 0.9954], ["Si", 0.5962, 0.2138, 0.0029], ["Si", 0.9125, 0.2832, 0.0006], ["Si", 0.8005, 0.5684, 0.9984], ["Si", 0.0931, 0.7119, 0.0045], ["O", 0.3545, 0.4435, 0.4699], ["O", 0.7335, 0.6889, 0.7398], ["N", 0.537, 0.2463, 0.6873], ["Zr", 0.8522, 0.1018, 0.7788], ["Zr", 0.4912, 0.5439, 0.6199], ["Zr", 0.5789, 0.7659, 0.694], ["O", 0.5312, 0.8597, 0.7549], ["O", 0.7796, 0.2052, 0.892], ["O", 0.6409, 0.0804, 0.972], ["O", 0.921, 0.7739, 0.6668], ["O", 0.5816, 0.4463, 0.7834], ["N", 0.1196, 0.9622, 0.6216], ["O", 0.2719, 0.0398, 0.6949], ["O", 0.8809, 0.9613, 0.8846], ["O", 0.3013, 0.3857, 0.8334], ["O", 0.8062, 0.2845, 0.751], ["Zr", 0.0593, 0.398, 0.5873], ["Zr", 0.6965, 0.7886, 0.801], ["O", 0.8727, 0.4265, 0.9724], ["O", 0.0303, 0.66, 0.8933], ["O", 0.8654, 0.9545, 0.7344], ["Zr", 0.5817, 0.6938, 0.9029], ["O", 0.0468, 0.1694, 0.7363], ["Zr", 0.2611, 0.547, 0.7136], ["O", 0.9857, 0.3635, 0.8771], ["Zr", 0.7423, 0.3163, 0.5487], ["O", 0.6584, 0.6712, 0.6279], ["O", 0.2317, 0.8469, 0.8294], ["Zr", 0.2413, 0.6446, 0.5484], ["N", 0.2753, 0.3505, 0.7387], ["Zr", 0.5954, 0.1257, 0.6329], ["O", 0.5753, 0.8618, 0.4741], ["O", 0.3428, 0.1361, 0.4992], ["O", 0.3215, 0.0657, 0.7958], ["Zr", 0.644, 0.3964, 0.7198], ["Zr", 0.8654, 0.6856, 0.6074], ["O", 0.9173, 0.6356, 0.4724], ["O", 0.2113, 0.1913, 0.8696], ["Zr", 0.3219, 0.9258, 0.6348], ["O", 0.6461, 0.5428, 0.4722], ["O", 0.1206, 0.8444, 0.7335], ["Zr", 0.8893, 0.5237, 0.8977], ["O", 0.5697, 0.2474, 0.503], ["O", 0.8821, 0.087, 0.6524], ["Zr", 0.2001, 0.2262, 0.7966], ["Zr", 0.3661, 0.3127, 0.899], ["O", 0.5277, 0.7141, 0.8327], ["O", 0.862, 0.8534, 0.5728], ["Zr", 0.9908, 0.1538, 0.8933], ["O", 0.5235, 0.5584, 0.6926], ["O", 0.4755, 0.5099, 0.8892], ["O", 0.7893, 0.2645, 0.4743], ["O", 0.9168, 0.7778, 0.8029], ["Zr", 0.9705, 0.3539, 0.7046], ["O", 0.1286, 0.7378, 0.4992], ["O", 0.3223, 0.4533, 0.6524], ["O", 0.4934, 0.887, 0.8928], ["O", 0.6957, 0.8562, 0.9454], ["O", 0.8531, 0.4768, 0.5738], ["O", 0.3345, 0.137, 0.9447], ["O", 0.8043, 0.4313, 0.6758], ["N", 0.5613, 0.3775, 0.5829], ["Zr", 0.0344, 0.8346, 0.86], ["Zr", 0.0418, 0.9997, 0.6891], ["O", 0.4572, 0.6471, 0.9744], ["O", 0.3809, 0.7175, 0.4999], ["O", 0.0591, 0.3542, 0.471], ["Zr", 0.9469, 0.721, 0.7333], ["O", 0.0453, 0.85, 0.9772], ["O", 0.0131, 0.1176, 0.8205], ["O", 0.3601, 0.7753, 0.6903], ["Zr", 0.9385, 0.0392, 0.5896], ["Zr", 0.3251, 0.2497, 0.6787], ["O", 0.8496, 0.9529, 0.4723], ["O", 0.1389, 0.5773, 0.9766], ["O", 0.7414, 0.61, 0.9483], ["O", 0.0907, 0.3069, 0.6485], ["O", 0.1208, 0.0421, 0.4733], ["O", 0.325, 0.6502, 0.7707], ["O", 0.7037, 0.9938, 0.8184], ["O", 0.3674, 0.7161, 0.5983], ["O", 0.4916, 0.1569, 0.8763], ["Zr", 0.6752, 0.0383, 0.891], ["O", 0.1358, 0.971, 0.9012], ["N", 0.2516, 0.4284, 0.5562], ["Zr", 0.3959, 0.2677, 0.5505], ["O", 0.5561, 0.9347, 0.653], ["O", 0.2383, 0.367, 0.9498], ["Zr", 0.4352, 0.5323, 0.8158], ["O", 0.0696, 0.614, 0.5915], ["O", 0.7521, 0.6509, 0.8622], ["Zr", 0.3239, 0.0017, 0.8734], ["O", 0.3516, 0.9143, 0.9759], ["N", 0.9633, 0.1457, 0.9687], ["O", 0.9643, 0.2314, 0.5583], ["O", 0.5438, 0.3551, 0.9738], ["N", 0.3945, 0.1306, 0.6087], ["Zr", 0.3156, 0.8702, 0.761], ["N", 0.0503, 0.5403, 0.7232], ["O", 0.7273, 0.1334, 0.5786]]}, "definitions": "The barrier for holes is the channel's valence edge less the insulator's, and that for electrons is the insulator's conduction edge less the channel's. By our own rule, the glass's valence edge passes over one filled level for every 20 anions, which in oxides usually puts it 0.2 to 0.7 eV under the highest, and with nitrogen can put it further. Its conduction edge passes over up to as many empty levels that are spread over fewer than ten atoms.", "run_times": ["r²SCAN and HSE06 on the channel's crystal in our DFT code (8 atoms): 9 s on 16 vCPUs (AMD EPYC).", "melt, quench and vibrations of the glass with PET-MAD, 6 runs (99 atoms): 1,173 to 2,043 s each on 4 vCPUs (AMD EPYC, Intel Xeon).", "r²SCAN relaxation of the glass in our DFT code, 6 runs (99 atoms): 108 to 392 s each on 16 vCPUs (AMD EPYC).", "levels of the glass in our DFT code, once with HSE06 and twice with dielectric-dependent PBE0, 6 runs (99 atoms): 217 to 528 s each on 16 vCPUs (AMD EPYC, Intel Xeon).", "melt and quench of the insulator on the channel with PET-MAD, 10 runs (230 atoms): 842 to 1,362 s each on 16 vCPUs (AMD EPYC).", "r²SCAN relaxation of the stack in our DFT code, 10 runs (230 atoms): 89 to 198 s each on 16 vCPUs (AMD EPYC, Intel Xeon)."]}